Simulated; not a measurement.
{"material": "amorphous SiO₂/largely crystalline HfO₂ with an oxide layer of 50% Al and 50% Ga", "family": "dipole layers between amorphous silica and largely crystalline hafnia", "design": {"dopant": "Ga", "codopant": "Al", "share": 50}, "added_cations_1e14_per_cm2": {"Al": 3.63, "Ga": 3.63}, "method": "Learned potentials made this structure. NEP89 quenched the two films, and PET-MAD relaxed them, and then, with every mass set to 25 u, melted the middle of the stack at 5000 K, held it at 3200 K for 4.5 ps, cooled it to 1400 K in 9 ps and then to 100 K, and relaxed it. r²SCAN at 500 eV (PAW, Γ point, dipole correction) then relaxed it for up to 12 steps, towards 0.12 eV/Å. Atoms tagged 0 stayed where the potentials put them, and those tagged 2 moved as one body. The undoped stacks' and crystalline oxides' values were calculated beforehand in the DFT code, with the same PAW files. A threshold shift is the vacuum step of a blank, which is the same stack with a layer of HfO₂, less this stack's.", "check_against_measurements": "This method missed its check: for six elements, differences between mean shifts were 0.32 V off, where 0.25 was allowed and predicting no change gives 0.44. That supports a large change's direction, and not its size. The other quantities are unchecked. Measured with Al alone, in other stacks: +40 mV for each 10¹⁴/cm² (Suarez-Segovia et al., IEEE Electron Device Letters), and +0.12 V for 0.56 nm of its oxide (Zheng et al., IEEE Transactions on Electron Devices, 2022). No measured shift was compared for Ga.", "limits": "There is no silicon channel, gate metal or fixed charge, and the layer was put at the interface by hand. The potentials have no explicit long-range electrostatics. PET-MAD's energies favour large dipoles more than r²SCAN's do, so it probably exaggerates differences between layers. The slab's free faces can set its gap. The melt's height is fixed by an assumed volume for each oxide, which the added thickness mostly repeats.", "note": "This is one small glass. Its step scatters from glass to glass by 0.6 to 1.2 V, depending on the layer, so only the mean of many is a prediction. A state's shares are as the DFT code divides it among the atoms, and another division would give other shares.", "zero_of_the_shifts": "The blank only adds HfO₂ to HfO₂, which should shift nothing, yet its vacuum step lies 0.26 ± 0.05 V from that of the stack with no layer, for an unknown cause. So the zero of these shifts is unsure by about that much, and those from the blank were mostly more negative than the measured ones.", "threshold_shift_of_all_cells_V": {"mean": 0.173, "standard_error": 0.076, "cells": 128, "mean_from_the_stack_with_no_layer": 0.437}, "r2SCAN": {"vacuum_step_hafnia_less_silica_eV": -1.705, "slab_gap_eV": 3.969, "highest_filled_state_shares": {"O": 0.95, "Si": 0.0, "Hf": 0.05, "Ga": 0.0, "Al": 0.0}, "lowest_empty_state_shares": {"O": 0.41, "Si": 0.0, "Hf": 0.58, "Ga": 0.01, "Al": 0.0}, "threshold_shift_V": 0.615, "largest_force_left_eV_per_angstrom": 0.115, "dopants": {"Al": {"effective_coordination_number": 4.14, "oxygen_bond_angstrom": 1.789, "share_of_its_oxygens_on_Si": 0.38, "share_of_its_oxygens_on_Hf": 0.56}, "Ga": {"effective_coordination_number": 3.85, "oxygen_bond_angstrom": 1.848, "share_of_its_oxygens_on_Si": 0.31, "share_of_its_oxygens_on_Hf": 0.75}}, "Si_O_Si_bridges": 41, "oxygens_on_one_Si": 16, "O_O_bonds": 0}, "structure_from_the_learned_potentials": {"cell_angstrom": [10.5, 10.5, 28.0], "elements": "O O O Si O O Si Si O O O O O O Si O O Si Si O O O Si O O Si Si Si Si O O O Si Si O O O O O O O O O Si O Si O O O O O O Si Si Si O Si O Si O Si O O Si O Si Si O O O O O O O Hf Hf O O O Hf O O O Hf O Hf Hf O O O O Hf O Hf O O Hf O Hf O Hf O O Hf O Hf O O O O O O Hf O O O O Hf Hf Hf O O O O O Hf O Hf O O O Hf Hf Hf O O Hf O Hf O O O O O Ga Ga O O Al Ga O Al O O Ga Al O O O O O Al O O", "tags": "01010100010011000111100111110000001010000111001100110011100000001111001121211112211112222111111121111222212212222111221122211112121121122122112111111111111111111111", "positions_angstrom": [[1.491, 1.993, 8.675], [1.951, 4.353, 9.895], [9.067, 2.102, 5.169], [6.271, 9.526, 10.728], [9.126, 8.83, 7.327], [2.829, 7.946, 10.179], [10.117, 4.784, 8.051], [3.852, 3.66, 6.338], [1.049, 8.034, 7.394], [5.171, 8.801, 9.818], [8.272, 7.332, 5.326], [5.706, 0.946, 7.896], [7.145, 2.082, 9.786], [0.292, 10.163, 8.833], [5.2, 6.271, 6.953], [8.322, 10.027, 5.132], [3.523, 3.583, 7.898], [1.005, 0.778, 9.763], [2.421, 9.116, 11.281], [3.396, 9.069, 12.573], [9.157, 7.423, 12.15], [2.605, 4.09, 5.426], [10.39, 8.672, 8.329], [0.03, 1.353, 10.929], [0.868, 6.272, 11.33], [6.672, 1.901, 11.34], [8.518, 6.564, 13.354], [0.661, 4.797, 10.735], [1.323, 4.971, 5.8], [8.034, 4.657, 5.523], [4.728, 7.453, 5.947], [4.507, 6.543, 8.4], [7.152, 0.854, 8.647], [3.943, 8.838, 6.243], [0.814, 0.15, 16.645], [4.949, 4.838, 6.248], [9.958, 4.79, 9.629], [9.481, 3.463, 7.347], [6.614, 1.457, 5.45], [8.233, 0.871, 7.428], [0.058, 4.29, 5.061], [7.362, 10.022, 9.586], [3.24, 1.823, 12.708], [4.014, 7.978, 9.071], [1.112, 4.947, 7.428], [1.286, 8.006, 5.781], [8.033, 2.058, 12.298], [3.696, 2.601, 10.256], [4.82, 10.1, 5.816], [6.773, 6.34, 7.214], [5.59, 3.026, 12.031], [10.035, 7.814, 9.653], [9.26, 3.594, 5.73], [5.319, 1.043, 6.306], [2.627, 3.11, 9.128], [2.877, 10.174, 15.092], [3.846, 3.011, 11.801], [9.29, 6.03, 7.411], [9.034, 8.709, 5.702], [0.013, 8.662, 5.053], [8.076, 6.075, 6.33], [2.578, 8.879, 5.392], [1.52, 6.485, 5.303], [8.101, 0.973, 5.805], [6.599, 8.501, 11.915], [2.545, 10.458, 16.817], [10.456, 7.597, 11.201], [0.887, 8.788, 11.765], [3.565, 8.89, 7.822], [4.25, 2.17, 5.91], [5.912, 0.475, 11.456], [9.795, 5.947, 14.208], [7.083, 5.208, 22.241], [2.146, 3.401, 18.771], [4.371, 5.445, 22.341], [6.719, 7.448, 16.368], [2.806, 1.756, 16.393], [4.831, 3.99, 17.705], [0.659, 3.195, 16.799], [4.487, 1.542, 22.38], [8.395, 0.093, 22.383], [6.413, 0.131, 18.906], [7.33, 3.336, 18.99], [0.614, 1.629, 18.036], [7.539, 5.368, 12.89], [7.152, 7.135, 21.554], [1.588, 3.401, 20.771], [5.449, 7.158, 22.774], [0.168, 3.325, 22.36], [9.846, 2.712, 14.024], [3.282, 4.401, 12.348], [2.793, 3.768, 16.828], [2.396, 7.055, 14.34], [1.852, 7.1, 17.8], [8.401, 1.23, 20.111], [3.208, 5.778, 17.055], [9.745, 8.916, 22.176], [2.977, 6.62, 19.45], [6.865, 3.996, 16.98], [7.095, 9.476, 16.508], [9.286, 9.804, 16.275], [8.211, 7.893, 22.947], [8.498, 6.018, 20.41], [9.361, 4.945, 21.934], [5.878, 1.792, 20.947], [4.825, 9.43, 18.675], [2.901, 1.952, 21.298], [5.081, 5.232, 20.526], [2.194, 0.445, 18.621], [2.516, 4.858, 21.778], [3.165, 10.334, 22.54], [8.67, 8.849, 20.465], [6.573, 3.714, 20.792], [4.386, 0.045, 17.108], [3.566, 9.409, 20.215], [5.17, 7.707, 17.769], [10.444, 6.605, 22.42], [4.36, 8.772, 22.01], [5.99, 4.53, 13.863], [10.314, 4.222, 15.352], [4.818, 3.492, 22.855], [5.679, 10.353, 22.5], [8.206, 3.132, 21.839], [9.207, 0.957, 17.714], [0.333, 7.09, 19.084], [9.136, 6.184, 18.373], [4.814, 6.115, 13.423], [9.572, 1.637, 21.717], [6.787, 1.91, 17.01], [0.393, 0.187, 22.328], [6.824, 5.891, 18.107], [3.75, 1.548, 14.544], [7.015, 10.452, 20.874], [4.694, 5.82, 18.518], [2.59, 8.825, 17.286], [3.064, 7.185, 22.236], [1.874, 0.056, 20.807], [1.796, 4.506, 14.931], [1.48, 6.663, 21.029], [5.985, 8.606, 20.607], [0.488, 1.644, 20.155], [0.224, 4.887, 20.354], [1.022, 8.632, 21.143], [8.597, 7.681, 17.198], [8.125, 1.928, 14.257], [0.631, 7.106, 14.934], [4.196, 3.681, 14.819], [7.31, 3.384, 14.955], [3.118, 5.29, 13.89], [5.852, 7.735, 13.352], [8.552, 0.335, 14.838], [7.668, 1.511, 18.518], [0.194, 3.891, 11.937], [10.367, 8.671, 15.13], [6.051, 0.424, 16.2], [3.354, 8.637, 14.289], [6.236, 5.524, 15.652], [5.61, 1.049, 14.553], [2.296, 0.042, 10.487], [8.879, 4.633, 16.96], [0.488, 6.18, 16.586], [9.903, 2.406, 12.168], [5.031, 8.357, 14.868], [7.542, 7.481, 14.327]]}, "structure_after_r2SCAN": {"cell_angstrom": [10.5, 10.5, 28.0], "elements": "O O O Si O O Si Si O O O O O O Si O O Si Si O O O Si O O Si Si Si Si O O O Si Si O O O O O O O O O Si O Si O O O O O O Si Si Si O Si O Si O Si O O Si O Si Si O O O O O O O Hf Hf O O O Hf O O O Hf O Hf Hf O O O O Hf O Hf O O Hf O Hf O Hf O O Hf O Hf O O O O O O Hf O O O O Hf Hf Hf O O O O O Hf O Hf O O O Hf Hf Hf O O Hf O Hf O O O O O Ga Ga O O Al Ga O Al O O Ga Al O O O O O Al O O", "tags": "01010100010011000111100111110000001010000111001100110011100000001111001121211112211112222111111121111222212212222111221122211112121121122122112111111111111111111111", "positions_angstrom": [[1.491, 1.993, 8.675], [2.015, 4.275, 9.92], [9.067, 2.102, 5.169], [6.356, 9.42, 10.673], [9.126, 8.83, 7.327], [2.804, 7.898, 10.104], [10.117, 4.784, 8.051], [3.852, 3.66, 6.338], [1.049, 8.034, 7.394], [5.172, 8.766, 9.825], [8.272, 7.332, 5.326], [5.706, 0.946, 7.896], [7.207, 2.052, 9.775], [0.28, 10.165, 8.798], [5.2, 6.271, 6.953], [8.322, 10.027, 5.132], [3.523, 3.583, 7.898], [1.04, 0.749, 9.709], [2.46, 9.098, 11.181], [3.516, 9.051, 12.385], [9.295, 7.226, 12.079], [2.605, 4.09, 5.426], [10.39, 8.672, 8.329], [0.105, 1.297, 10.894], [1.012, 6.213, 11.295], [6.809, 1.771, 11.323], [8.771, 6.261, 13.242], [0.72, 4.738, 10.725], [1.323, 4.971, 5.8], [8.034, 4.657, 5.523], [4.728, 7.453, 5.947], [4.507, 6.543, 8.4], [7.152, 0.854, 8.647], [3.943, 8.838, 6.243], [1.292, -0.248, 16.531], [4.949, 4.838, 6.248], [10.007, 4.77, 9.635], [9.481, 3.463, 7.347], [6.614, 1.457, 5.45], [8.233, 0.871, 7.428], [0.058, 4.29, 5.061], [7.383, 9.977, 9.511], [3.485, 1.648, 12.683], [4.021, 7.965, 9.051], [1.112, 4.947, 7.428], [1.286, 8.006, 5.781], [8.177, 1.893, 12.237], [3.768, 2.47, 10.195], [4.82, 10.1, 5.816], [6.773, 6.34, 7.214], [5.734, 2.887, 11.974], [10.096, 7.772, 9.634], [9.26, 3.594, 5.73], [5.319, 1.043, 6.306], [2.672, 3.05, 9.126], [3.215, 9.928, 14.925], [4.006, 2.842, 11.737], [9.29, 6.03, 7.411], [9.034, 8.709, 5.702], [0.013, 8.662, 5.053], [8.076, 6.075, 6.33], [2.578, 8.879, 5.392], [1.52, 6.485, 5.303], [8.101, 0.973, 5.805], [6.791, 8.336, 11.766], [3.035, 10.124, 16.648], [10.575, 7.525, 11.153], [0.95, 8.754, 11.717], [3.565, 8.89, 7.822], [4.25, 2.17, 5.91], [6.037, 0.354, 11.45], [10.066, 5.692, 14.099], [7.681, 4.835, 21.996], [2.66, 3.026, 18.515], [4.969, 5.072, 22.096], [7.315, 7.064, 16.311], [3.242, 1.406, 16.246], [5.359, 3.626, 17.536], [1.18, 2.909, 16.519], [5.085, 1.169, 22.135], [8.993, -0.28, 22.138], [6.967, -0.188, 18.676], [7.909, 2.97, 18.747], [1.208, 1.346, 17.8], [7.778, 5.087, 12.772], [7.75, 6.762, 21.309], [2.186, 3.028, 20.526], [6.047, 6.785, 22.528], [0.766, 2.952, 22.115], [10.066, 2.412, 13.945], [3.463, 4.249, 12.226], [3.294, 3.455, 16.509], [2.616, 6.928, 14.066], [2.421, 6.765, 17.571], [8.984, 0.867, 19.868], [3.729, 5.432, 16.816], [10.343, 8.542, 21.931], [3.549, 6.258, 19.214], [7.345, 3.644, 16.793], [7.555, 9.089, 16.387], [9.754, 9.552, 16.123], [8.809, 7.52, 22.702], [9.096, 5.645, 20.164], [9.959, 4.572, 21.689], [6.476, 1.419, 20.702], [5.389, 9.111, 18.411], [3.499, 1.579, 21.053], [5.679, 4.859, 20.281], [2.774, 0.088, 18.403], [3.114, 4.485, 21.532], [3.763, 9.961, 22.295], [9.268, 8.476, 20.22], [7.171, 3.341, 20.547], [4.912, -0.279, 16.84], [4.163, 9.047, 19.966], [5.701, 7.357, 17.569], [11.042, 6.232, 22.175], [4.958, 8.399, 21.765], [6.229, 4.297, 13.807], [10.741, 3.914, 15.127], [5.416, 3.119, 22.61], [6.277, 9.98, 22.255], [8.804, 2.759, 21.594], [9.762, 0.742, 17.479], [0.937, 6.721, 18.895], [9.759, 5.824, 18.164], [5.059, 5.895, 13.347], [10.17, 1.264, 21.472], [7.325, 1.55, 16.765], [0.991, -0.186, 22.082], [7.393, 5.547, 17.938], [4.241, 1.178, 14.389], [7.613, 10.079, 20.629], [5.239, 5.456, 18.293], [3.144, 8.481, 17.06], [3.662, 6.812, 21.991], [2.472, -0.317, 20.562], [2.235, 4.337, 14.696], [2.078, 6.29, 20.784], [6.583, 8.233, 20.362], [1.076, 1.284, 19.911], [0.805, 4.502, 20.102], [1.62, 8.258, 20.898], [9.18, 7.362, 17.063], [8.246, 1.581, 14.164], [0.891, 6.868, 14.79], [4.656, 3.177, 14.807], [7.604, 3.152, 14.785], [3.31, 5.31, 13.593], [6.167, 7.527, 13.24], [8.899, 0.054, 14.737], [8.221, 1.181, 18.288], [0.244, 3.843, 11.938], [10.692, 8.461, 14.84], [6.577, 0.046, 15.958], [3.599, 8.469, 14.024], [6.559, 5.247, 15.577], [6.185, 0.772, 14.319], [2.345, 0.009, 10.38], [9.374, 4.314, 16.702], [0.947, 5.93, 16.415], [10.014, 2.308, 12.142], [5.254, 8.28, 14.571], [7.813, 7.188, 14.224]]}, "run_times": ["melt and quench of 2 cells with the learned potential PET-MAD, 64 runs (164 atoms): 2,013 to 5,082 s each on 4 vCPUs (AMD EPYC, Intel Xeon).", "r²SCAN relaxation, 128 runs (164 atoms): 107 to 628 s each on 16 vCPUs (AMD EPYC, Intel Xeon).", "HSE06 single point, 4 runs (164 atoms): 346 to 918 s each on 16 vCPUs (AMD EPYC, Intel Xeon)."]}